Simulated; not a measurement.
{"formula": "Ag3TiF7", "space_group": "R3m", "property": "lattice thermal conductivity", "of": {"temperature_K": 300}, "method": {"name": "the phonons' Boltzmann equation with three-phonon, four-phonon and isotope scattering, and wave-like tunnelling between branches, on forces from r²SCAN", "program": "The DFT code, phono3py 4.13 and FourPhonon 1.3, with our own scripts for the force constants", "known_error": "In our tests near 300 K, some in PBEsol, crystals that were too anharmonic for this method or had imaginary modes came out at 0.3 to 4 times the measured value."}, "notes": ["The crystal is taken as perfectly ordered, and any mixing of its elements on one kind of site, as in a solid solution, would usually lower the conductivity, and greatly if their masses differ widely.", "An element's sites are numbered in the order in which the structure lists them.", "Wavevectors q are in the reciprocal axes of the conventional cell.", "The remaining notes are on the crystal's structure and ground state.", "r²SCAN puts Cu's and Ag's filled d levels too high, so such a compound's gap is typically 1 to 2 eV too narrow, and can close."], "caution": "Some of these results are doubtful; see the notes after them.", "structure": {"cell": {"a": 7.198, "c": 9.718}, "sites": [["Ag", "9b", 0.1387, 0.8613, 0], ["Ti", "3a", 0, 0, 0.6222], ["F", "3a", 0, 0, 0.4251], ["F", "9b", 0.1188, 0.8812, 0.7574], ["F", "9b", 0.1834, 0.8166, 0.2424]], "relaxed_in": "r²SCAN", "starting_structure": "a calculated one from the Alexandria database"}, "values": {"conductivity_W_per_m_K": null}, "ground_state": {"method": "r²SCAN", "program": "dft", "energy_above_hull_meV_per_atom": 31, "magnetic_order": "none"}, "notes_on_the_results": {"notes": ["The conductivity isn't settled, since at 300 K the calculated widths of its phonons are on average 9.7% of their frequencies, and we trust this perturbation theory only up to 8%. The fitted force constants give no imaginary phonon.", "The solution itself came to 1.00 W/(m K), as a mean over directions. That and the figures below may be far off, and count as no values. In our tests, crystals that were too anharmonic mostly came out at 0.4 to 0.9 times their measured conductivities, but CuI at 4 times. The force constants were fitted to the forces in 128 randomly displaced supercells, with Born charges found by perturbation theory with r²SCAN.", "By direction, the solution came to 0.92 W/(m K) in the plane of a and b, and 1.16 along c.", "The heat capacity is 2.74 MJ/(m³ K). In displacements as large as classical thermal motion's, the cubic forces are 20% of the harmonic ones. The strongest bonds set that figure, which says little of a loosely held atom. Over all the modes, most of which carry little heat, the phonons' widths are on average 9.7% of their frequencies. Four-phonon collisions make 21% of the scattering of those that carry the heat.", "Half of the heat is carried by phonons below 47 cm⁻¹, and nine tenths below 323, in a spectrum that reaches 576 and whose widest gap runs from 405 to 453. Half is carried by free paths of over 2.4 nm, in modes that hold 1.7% of the heat capacity. Half is carried by phonons that are faster than 1.7 km/s, and half by those that live longer than 1.5 ps. These medians follow whichever modes still carry the heat, so more scattering can raise them.", "By frequency, in steps of 50 cm⁻¹ from zero, the shares of the heat are 53, 17, 11, 3, 0, 4, 3, 2, 0 and 3%, with 3% above 500. By branch, counted from the lowest at each wavevector, the first 6 carry 16, 22, 23, 2, 2 and 1%, and the other 27 together 34%.", "These are the 8 modes with the largest shares of the heat on this mesh of 735 wavevectors, each with its number of equivalent wavevectors, its frequency, speed and lifetime, and their joint share: branch 3 at q = (1/7, 0, 0), ×6, 30 cm⁻¹, 3.8 km/s, 5.0 ps, 5.4%; branch 2 at q = (1/7, 0, 0), ×6, 14 cm⁻¹, 2.0 km/s, 14 ps, 4.2%; branch 3 at q = (1/7, 0, 1/5), ×6, 42 cm⁻¹, 3.7 km/s, 4.4 ps, 3.8%; branch 3 at q = (0, 1/7, 1/5), ×6, 40 cm⁻¹, 3.7 km/s, 3.5 ps, 3.1%; branch 3 at q = (0, 0, 1/5), ×2, 30 cm⁻¹, 4.3 km/s, 6.5 ps, 2.9%; branch 1 at q = (1/7, 0, 0), ×6, 13 cm⁻¹, 1.8 km/s, 10 ps, 2.6%; branch 2 at q = (0, 1/7, 1/5), ×6, 20 cm⁻¹, 1.8 km/s, 8.9 ps, 1.9%; branch 2 at q = (1/7, 0, 1/5), ×6, 19 cm⁻¹, 2.0 km/s, 5.4 ps, 1.4%. The modes nearest Γ also stand for the longer waves that the mesh misses, so their shares, and those of the lowest frequencies, depend on the mesh. The four-phonon rates are sampled at random, so the lifetime and share of a mode that is scattered mostly that way can be far off.", "It would be 16% higher without four-phonon scattering, the same with one isotope of each element, and the same by relaxation times, which treat every collision as resisting the flow. Tunnelling between modes gives 44% of it, or 0.44 W/(m K), which is left out of the shares of the heat above. Our own correction for the longest sound waves, which phono3py's mesh samples poorly, gives 7% of the conductivity. In grains of 100 nm, whose walls scatter every phonon, it is 0.96 W/(m K), or 96% as much. That includes 0.44 W/(m K) of tunnelling, which was calculated again with the walls' scattering added to the modes' widths. Of the heat in those grains, tunnelling aside, half is carried below 52 cm⁻¹ and nine tenths below 337, and the lowest three branches carry 58%. With tunnelling, the conductivity within such a grain is 0.89 W/(m K) along a, 0.89 along b and 1.10 along c. Tunnelling isn't calculated again for the mean values without four-phonon scattering and with one isotope of each element, but is held at 0.44 W/(m K).", "By the fitted force constants, the lowest optical mode at Γ is 68 cm⁻¹, moving the atoms mostly perpendicular to c, with 64% of its kinetic energy on Ag and 32% on F (15% on F3 and 13% on F1); and the lowest mode of the waves that double the cell, at q = (1/2, 0, 1/2), is 39 cm⁻¹, moving the atoms mostly perpendicular to c, with 55% of its kinetic energy on Ag and 36% on F (20% on F2 and 15% on F3). Under 40 cm⁻¹ the fit can be off by tens of cm⁻¹, and can hide a weak instability. A mode can be low because its atoms are heavy, so these shares needn't show which atom is held most loosely.", "At 300 K its phonons are strongly damped. Heat then also shifts their frequencies, which is left out, and can change the value by a third or more.", "A separate calculation of its harmonic spectrum, by frozen waves, found no imaginary mode at its own wavevectors."]}, "run_times": {"this_property": ["Drawing of randomly displaced supercells: 2 s on 4 vCPUs (Intel Xeon).", "r²SCAN single point, 114 runs: from 8 s (44 atoms, 12 k-points) to 38 s (55 atoms, 12 k-points) on 16 vCPUs (AMD EPYC), summing to 26 min.", "r²SCAN single point, 18 runs (33 atoms): from 18 s (16 k-points) to 40 s (18 k-points) on 4 vCPUs (AMD EPYC), summing to 7.9 min.", "r²SCAN DFPT permittivity and Born charges with their ground state (11 atoms, 108 k-points, further k-points of its own for the field's response): 17 s on 16 vCPUs (AMD EPYC).", "phono3py and FourPhonon, phonon Boltzmann transport with three-phonon scattering and randomly sampled four-phonon processes, after a fit of force constants to given forces (11 atoms, 735 three-phonon q-points): 5.6 min on 16 vCPUs (AMD EPYC).", "Together these used 9.0 vCPU-hours."]}}